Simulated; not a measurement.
{"formula": "Tl5PS4Br2", "space_group": "Amm2", "property": "electric field gradients and quadrupole couplings", "method": {"name": "r²SCAN+rVV10", "program": "dft", "known_error": "In our tests on 74 crystals, 83 quadrupole couplings of various elements lay typically 10% from the measured ones, and within 25% four times in five, though small ones can be far off."}, "notes": ["The gradients are for atoms at rest. Vzz is the tensor's principal value of largest size. A coupling is the size of eQVzz/h, for the isotope's tabulated quadrupole moment Q (Stone, IAEA, INDC(NDS)-0833, 2021). A site's number counts its element's sites in the structure's order.", "Spin–orbit coupling is left out, which can move the gradients at and beside Tl. In our tests it moved some heavy elements' by next to nothing, and Bi's in Bi₂Se₃ by over half.", "We haven't compared a gradient at Tl1 and Tl2 with measurement, so the known error doesn't cover it.", "The remaining notes are on the crystal's structure and ground state.", "Without spin–orbit coupling, the gap in r²SCAN+rVV10 of a halide of Tl or Pb is typically about 10% too narrow.", "With spin–orbit coupling a gap in r²SCAN+rVV10 is usually too narrow, so it needn't be nearer the real one than the gap without."], "caution": "The crystal's structure or ground state is in some doubt; see the notes after the results.", "structure": {"cell": {"a": 9.427, "b": 9.593, "c": 7.972}, "sites": [["Tl", "2a", 0, 0, 0], ["Tl", "8f", 0.268, 0.1849, 0.4226], ["P", "2b", 0.5, 0, -0.015], ["S", "4c", 0.3206, 0, 0.8393], ["S", "4e", 0.5, 0.1762, 0.1321], ["Br", "4d", 0, 0.2048, 0.6895]], "relaxed_in": "r²SCAN+rVV10", "starting_structure": "a calculated one from the Alexandria database"}, "values": {"sites": {"Tl1": {"Vzz_1e21_V_per_m2": 6.82, "asymmetry": 0.64}, "Tl2": {"Vzz_1e21_V_per_m2": -6.47, "asymmetry": 0.38}, "P": {"Vzz_1e21_V_per_m2": -0.56, "asymmetry": 0.41}, "S1": {"Vzz_1e21_V_per_m2": 17.3, "asymmetry": 0.19, "isotope": "33S", "quadrupole_coupling_size_MHz": 29.1, "highest_NQR_line_MHz": 14.6}, "S2": {"Vzz_1e21_V_per_m2": 16.5, "asymmetry": 0.03, "isotope": "33S", "quadrupole_coupling_size_MHz": 27.6, "highest_NQR_line_MHz": 13.8}, "Br": {"Vzz_1e21_V_per_m2": -6.75, "asymmetry": 0.09, "Vzz_axis": "at 80° to its shortest bond (to Tl)", "isotope": "79Br", "quadrupole_coupling_size_MHz": 50.4, "highest_NQR_line_MHz": 25.2}}}, "ground_state": {"method": "r²SCAN+rVV10", "program": "dft", "energy_above_hull_meV_per_atom": 50, "magnetic_order": "none"}, "notes_on_the_results": {"notes": ["Among the atoms of Br, Vzz lies along 2 different directions.", "By Löwdin's projections, Br's p orbital along the axis of Vzz holds 1.84 electrons, and the two across it 1.75 each on average. These counts move charge from anions to cations, so they compare only between sites with like neighbours, and to about 0.03 electron. In our tests an imbalance of under 0.2 electron followed the gradient poorly.", "The remaining notes are on the crystal's structure and ground state.", "The crystal's relaxation moved far from the starting structure."]}, "run_times": {"this_property": ["r²SCAN+rVV10 single point with electric field gradients (12 atoms, 108 k-points): 32 s on 4 vCPUs (Intel Xeon).", "r²SCAN+rVV10 single point (12 atoms, 108 k-points): 40 s on 4 vCPUs (Intel Xeon).", "Together these used 4.8 vCPU-minutes."]}}